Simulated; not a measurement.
{"formula": "Mg2MnWO6", "space_group": "R3", "property": "surface energy and band edges", "of": {"face": "(2 -1 -1 6)", "terminations": ["O, with half a plane of O at 0.92 Å and Mn at 1.01 Å beneath it as cut", "half a plane of O, with Mg2O2 at 1.04 Å beneath it as cut"]}, "method": {"name": "r²SCAN+U (U = 1.7 eV on Mn and 3 eV on W) on a slab, with HSE06 for the band edges that are marked so", "program": "dft"}, "notes": ["The cut isn't flat, but goes round some atoms.", "The slab's two sides differ, so its energy and stress are their means, and any pair of numbers is in the order of the terminations.", "With a U, the d or f electrons at a face may have several states, and no other was sought.", "The slab is bare and stoichiometric. A learned potential (PET-OMat) chose its cut and starting positions, from which r²SCAN+U relaxed it, with its middle held.", "The values leave out spin–orbit coupling.", "The remaining notes are on the crystal's structure and ground state.", "In our tests on oxides of divalent Mn or Ni, the gap in r²SCAN with a U was mostly too narrow, by up to 1.8 eV.", "With spin–orbit coupling a gap in r²SCAN+U is usually too narrow, so it needn't be nearer the real one than the gap without.", "r²SCAN+U can choose the wrong magnetic order, or give one to a crystal that really has none."], "caution": "Some of these results are doubtful; see the notes after them.", "values": {"mean_surface_energy_J_per_m2": null, "ionisation_energy_eV": null, "electron_affinity_eV": null}, "structure": {"cell": {"a": 5.182, "c": 14.025}, "sites": [["Mg", "3a", 0, 0, 0], ["Mg", "3a", 0, 0, 0.4999], ["Mn", "3a", 0, 0, 0.2167], ["W", "3a", 0, 0, 0.7035], ["O", "9b", 0.0035, 0.6424, 0.4338], ["O", "9b", 0.0077, 0.291, 0.6093]], "relaxed_in": "r²SCAN+U (U = 1.7 eV on Mn and 3 eV on W)", "starting_structure": "a calculated one from the Materials Project", "slab": {"atoms": 180, "thickness_A": 15.6, "surface_cell": {"a": 8.98, "b": 14.28, "gamma": 102.1}}}, "ground_state": {"method": "r²SCAN+U", "program": "dft", "energy_above_hull_meV_per_atom": 17, "magnetic_order": "antiferromagnetic"}, "notes_on_the_results": {"notes": ["The slab, or the cell that it's set against, may not have kept the crystal's state of spins and orbitals, since the slab has under a quarter of that cell's gap. So its figures are unreliable, and none is given as a value.", "The cut breaks 9.6 Mg–O (2.00 to 2.19 Å), 6.4 Mn–O (2.06 to 2.34 Å) and 3.2 W–O (1.88 to 1.99 Å) bonds per nm², for the two new faces together."], "on_the_method": {"known_error": "None applies, since it gives no value."}}, "run_times": {"this_property": ["The learned potential PET-OMat, first guess at the structure, which DFT may not use (20 atoms): 14 s on 4 vCPUs (AMD EPYC).", "The learned potential PET-OMat, screening and relaxations of candidate slabs, 10 runs: from 7 s (at most 96 atoms) to 9.3 min (at most 200 atoms, 7 faces) on 16 vCPUs, summing to 24 min.", "r²SCAN+U single point, 21 runs (spin-polarised): from 17 s (20 atoms, 84 k-points) to 11 min (120 atoms, 44 k-points, cell with vacuum) on 16 vCPUs, summing to 77 min.", "r²SCAN+U single point, 4 runs (20 atoms, spin-polarised): from 34 s (56 k-points) to 45 s (72 k-points) on 4 vCPUs (Intel Xeon), summing to 2.5 min.", "r²SCAN+U single point, 3 runs (180 atoms, spin-polarised, cell with vacuum): from 13 min to 18 min (both of those: 28 k-points) on 32 vCPUs, summing to 44 min.", "r²SCAN+U relaxation in a fixed cell, 2 runs (spin-polarised, cell with vacuum): 5.1 min (120 atoms, 4 k-points, 6 steps) and 22 min (180 atoms, 6 k-points, 9 steps) on 16 vCPUs.", "r²SCAN+U single point with band energies (180 atoms, 8 k-points, bands at 17 k-points, spin-polarised, cell with vacuum): 12 min on 16 vCPUs (AMD EPYC).", "r²SCAN+U single point with band energies (20 atoms, 32 k-points, bands at 1 k-point, spin-polarised): 21 s on 4 vCPUs (Intel Xeon).", "HSE06 single point with band energies (20 atoms, 32 k-points, bands at 5 k-points, spin-polarised): 45 s on 16 vCPUs (AMD EPYC).", "HSE06 single point (120 atoms, 4 k-points, spin-polarised, cell with vacuum): 10 min on 16 vCPUs (AMD EPYC).", "Together these used 64 vCPU-hours.", "These runs were for 6 cuts of its faces together."]}}